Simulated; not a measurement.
{"material": "Ti on InGaAs₂(001)", "family": "semiconductors under one contact", "design": {"semiconductor": "InGaAs2", "face": "(001)", "contact": "Ti"}, "name": "Ti on InGaAs₂(001)", "semiconductor": "InGaAs2", "semiconductor_face": "(001)", "contact": "Ti", "contact_structure": "hcp", "contact_space_group": "P6_3/mmc", "spin": "none, so any magnetic order is left out", "terminating_element": null, "segregated_element": null, "method": "Periodic cells of alternating semiconductor and contact, each with two interfaces and its own orientation of the contact, which takes the strain. The learned potential PET-MAD chose each cell's endings and arrangement. Our DFT code then relaxed all but the semiconductor's middle in r²SCAN (PAW, 480 eV). A barrier joins r²SCAN's Fermi level to the bulk's HSE06 band edges through the electrostatic potential in that middle, with spin–orbit coupling in the valence edge. It and the interface energy are means of the cell's two interfaces. The interface energy is against the bulk semiconductor and the strained contact, whose strain energy is the learned potential's, at the chemical potentials given, which are in the middle of any range that is left free, and against the pure element for any added atoms. That with no reservoir has each cell at the potentials that favour it least, of those that the two crystals allow with the difference between the two mixed elements held as given. A relaxation has settled once its forces are under 0.12 eV/Å and the next step promises under 0.03 eV, or once they are under 0.35 eV/Å and two steps have gained under 0.03 eV.", "check_against_measurements": {"summary": "The calculated electron barriers were compared with 84 published values, for cleanly laid metals and a few silicides on 16 semiconductors, and their difference between two semiconductors under one contact was 0.42 eV off (root mean square), or 0.38 eV without two partly finished cases. Diamond, SiC, GaN and ZnO were then set aside, as their barriers had been 0.6 to 1.2 eV off in separate checks of changing the contact, and on the other eleven it was 0.30 eV off, against 0.58 eV for predicting none, with barriers that were 0.16 eV too low on average, and nearly 0.4 eV on ZnS, ZnTe and CdTe. The difference between two contacts on one III–V crystal was worse than predicting none, and so was that between two nitrides or other such compounds on Si or Ge. On Ge, counting a later comparison, six of the seven contacts that were calculated under 0.35 eV measure 0.49 to 0.60. The ordered alloys, InAs, GaSb, AlSb, AlP, BP, BAs, BeTe, CdSe, the polar faces of CdS, compound contacts on any of these but Si and Ge, hole barriers, interface energies and the effect of changing the face are unchecked.", "properties": {"electron barrier": {"bar": "missed, with an error in a change of 0.42 eV, against a bar of 0.40 and 1.50 for predicting no change, once two partly finished cases are counted", "least_change_taken_as_resolved": "0.45 eV"}}, "failed": {"a barrier's change between two contacts on one III–V crystal": "an error in a change of 0.22 eV, against a bar of 0.40 and 0.17 for predicting no change", "a barrier's change between two nitrides or other such compounds on Si or Ge": "an error in a change of 0.36 eV, against a bar of 0.40 and 0.26 for predicting no change"}}, "notes": ["arsenic's chemical potential is against its layers as r²SCAN relaxed them, which lie much further apart than in grey arsenic", "every interface is clean and at 0 K; the search lets the outer 3 to 4 Å of each crystal mix, which for a reactive metal can take up most or all of the contact, as that may be only 11 Å thick", "the search is short and can miss the lowest arrangement, and the barriers have no image lowering or band bending", "the k-mesh is shifted to leave out the zone's centre, so states at a band's very edge aren't sampled; a negative barrier means that the Fermi level lies in the band, and its size is rough", "VASP supplied the band edges' small steps from the k-mesh to the true extrema, and the spin–orbit shift", "the two mixed elements' chemical potentials differ as the energies of formation of InAs and GaAs do, or as nearly as the contact allows", "InGaAs₂ is an ordered crystal, which stands for the alloy with equal parts"], "caution": "Some of these results are doubtful; see the notes after them.", "electron_barrier_eV": -0.19, "hole_barrier_eV": 0.71, "hse06_band_gap_eV": 0.52, "interface_energy_J_per_m2": -0.89, "interface_energy_with_no_reservoir_J_per_m2": -0.69, "values_are": "means over the cells", "cells_without_a_result": 0, "barrier_standard_error_eV": 0.09, "barrier_standard_error_is": "from the difference between a cell's two interfaces", "chemical_potentials_against_the_elements_eV": {"In": -0.36, "Ga": -0.49, "As": -0.36, "Ti": 0.0}, "cells": [{"contact_face": "(10-10)", "contact_strains_percent": [5.5, 0.1], "area_angstrom2": 86.3, "formula": "As48Ga20In20Ti63", "electron_barrier_eV": -0.25, "hole_barrier_eV": 0.77, "interface_energy_J_per_m2": -1.05, "depth_of_the_deepest_atom_whose_bonding_differs_from_the_bulks_angstrom": 4.7, "k_mesh": [4, 4, 1], "largest_force_eV_per_angstrom": 0.113, "relaxation_settled": true, "thickest_mixed_layer_angstrom": 4.5, "contact_atoms": 63, "contact_atoms_over_3.6_angstrom_from_the_semiconductors": 21, "structure_from_the_learned_potential": {"lattice_angstrom": [[4.154, 8.308, 0.0], [-8.308, 4.154, 0.0], [-3.829, -0.886, 36.897]], "species": ["Ti", "Ti", "Ti", "Ti", "As", "Ti", "Ti", "Ti", "Ti", "Ti", "As", "Ti", "Ti", "Ti", "As", "As", "Ti", "As", "Ti", "As", "Ti", "Ti", "Ti", "In", "In", "As", "As", "As", "As", "As", "In", "In", "In", "Ga", "Ga", "Ga", "Ga", "Ga", "As", "As", "As", "As", "As", "In", "In", "In", "In", "In", "As", "As", "As", "As", "As", "Ga", "Ga", "Ga", "Ga", "Ga", "As", "As", "As", "As", "As", "In", "In", "In", "In", "In", "As", "As", "As", "As", "As", "Ga", "Ga", "Ga", "Ga", "Ga", "As", "As", "As", "As", "As", "In", "In", "In", "In", "In", "As", "As", "As", "As", "As", "Ga", "Ga", "Ga", "Ti", "Ga", "Ga", "As", "As", "Ti", "Ti", "Ti", "Ti", "Ti", "As", "As", "Ti", "As", "Ti", "As", "Ti", "Ti", "As", "Ti", "Ti", "Ti", "Ti", "Ti", "Ti", "Ti", "Ti", "Ti", "Ti", "Ti", "Ti", "Ti", "Ti", "Ti", "Ti", "Ti", "Ti", "Ti", "Ti", "Ti", "Ti", "Ti", "Ti", "Ti", "Ti", "Ti", "Ti", "Ti", "Ti", "Ti", "Ti", "Ti", "Ti", "Ti", "Ti"], "cartesian_positions_angstrom": [[-5.402, 6.228, -14.24], [-2.066, 2.115, -14.164], [-0.872, 4.63, -14.154], [1.313, 7.776, -14.374], [3.818, 6.71, -14.598], [-3.473, 8.535, -14.338], [-6.411, 3.576, -14.156], [-0.767, 9.557, -13.684], [-3.862, 3.985, -13.432], [1.908, 5.08, -13.89], [-1.264, 7.097, -14.129], [0.655, 3.043, -12.623], [-2.967, 6.295, -12.262], [-0.332, 0.401, -12.968], [-1.805, 3.912, -11.866], [-5.019, 7.806, -12.316], [1.53, 9.64, -11.518], [-5.467, 2.865, -11.828], [-3.725, 10.085, -12.048], [2.137, 7.045, -11.944], [-0.098, 5.952, -11.589], [-5.756, 5.414, -11.386], [-3.74, 4.006, -10.117], [-1.444, 8.359, -10.824], [1.368, 3.782, -9.919], [0.062, 1.288, -10.719], [-3.583, 9.641, -9.471], [-4.153, 6.33, -9.389], [0.485, 9.928, -9.086], [-0.2, 6.263, -8.869], [-1.108, 2.238, -8.482], [2.397, 7.08, -9.136], [-2.399, 11.993, -9.115], [-4.052, 4.203, -7.491], [-4.1, 8.13, -7.549], [-0.117, 0.194, -7.134], [0.069, 4.359, -7.321], [-0.11, 8.237, -7.343], [-6.18, 4.162, -5.963], [2.174, 4.16, -6.037], [1.949, 8.272, -5.857], [-2.057, 4.181, -5.941], [-2.142, 8.301, -5.992], [-2.077, 10.385, -4.323], [-6.231, 6.231, -4.323], [2.077, 6.231, -4.323], [-2.077, 2.077, -4.323], [-2.077, 6.231, -4.323], [-4.154, 2.077, -2.726], [-4.154, 6.231, -2.726], [-4.154, 10.385, -2.726], [0.0, 2.077, -2.726], [0.0, 6.231, -2.726], [-4.154, 4.154, -1.363], [-4.154, 8.308, -1.363], [0.0, 0.0, -1.363], [0.0, 4.154, -1.363], [0.0, 8.308, -1.363], [-6.231, 4.154, 0.0], [2.077, 4.154, 0.0], [2.077, 8.308, 0.0], [-2.077, 4.154, 0.0], [-2.077, 8.308, 0.0], [-2.077, 10.385, 1.597], [-6.231, 6.231, 1.597], [2.077, 6.231, 1.597], [-2.077, 2.077, 1.597], [-2.077, 6.231, 1.597], [-4.154, 2.077, 3.195], [-4.154, 6.231, 3.195], [-4.154, 10.385, 3.195], [0.0, 2.077, 3.195], [0.0, 6.231, 3.195], [-4.154, 4.154, 4.557], [-4.154, 8.308, 4.557], [0.0, 0.0, 4.557], [0.0, 4.154, 4.557], [0.0, 8.308, 4.557], [-6.251, 4.234, 5.948], [2.057, 4.146, 5.968], [2.079, 8.219, 5.955], [-2.055, 4.136, 5.911], [-2.071, 8.318, 5.914], [-2.027, 2.03, 7.441], [-2.236, 10.431, 7.439], [-2.037, 6.227, 7.467], [-6.418, 6.276, 7.638], [2.041, 6.173, 7.646], [-4.145, 6.133, 8.961], [-0.019, 10.263, 8.986], [-0.222, 2.162, 9.318], [-4.153, 10.462, 9.303], [-0.098, 6.223, 9.37], [-3.677, 8.146, 10.268], [-3.746, 4.076, 10.276], [0.533, 8.428, 10.635], [-1.881, 10.177, 10.76], [-1.287, 4.288, 10.845], [3.146, 8.22, 10.933], [-6.003, 7.848, 11.202], [-6.093, 4.394, 11.266], [0.908, 5.798, 11.77], [-1.59, 7.359, 11.819], [0.273, 2.175, 11.804], [-4.239, 3.461, 13.037], [-4.422, 8.56, 13.06], [-3.346, 6.081, 13.088], [-1.923, 9.551, 13.267], [-3.197, 11.8, 13.222], [-1.876, 2.219, 13.322], [-5.854, 5.881, 13.399], [2.745, 6.81, 13.303], [0.463, 8.478, 13.481], [-1.2, 4.837, 13.623], [1.296, 3.947, 13.662], [-2.194, 7.554, 15.041], [1.175, 5.932, 15.199], [-0.015, 2.807, 15.371], [2.944, 8.556, 15.137], [-3.928, 5.098, 15.398], [-1.269, 10.698, 15.428], [-4.013, 10.124, 15.527], [-2.712, 2.65, 15.722], [-5.39, 7.586, 15.773], [-6.728, 4.788, 15.957], [-1.304, 5.238, 16.358], [0.296, 8.374, 16.158], [2.262, 7.037, 17.556], [-2.077, 9.045, 17.521], [0.847, 4.177, 17.881], [-3.455, 6.427, 17.947], [-0.771, 1.426, 17.598], [-4.692, 3.668, 17.718], [-0.378, 6.903, 18.338], [-4.696, 8.963, 18.323], [-2.123, 3.671, 18.444], [-6.26, 5.815, 18.495], [0.628, 9.472, 18.589], [-3.345, 11.537, 18.186], [1.553, 5.663, 20.152], [-2.562, 8.055, 20.02], [-0.101, 2.73, 20.198], [-4.011, 4.968, 20.386], [2.895, 8.345, 20.107], [-1.381, 10.812, 20.231], [-1.393, 5.417, 20.211], [-5.367, 7.467, 20.469], [-2.884, 2.398, 21.095], [-6.854, 4.859, 21.214], [0.037, 8.111, 21.037], [-4.055, 10.188, 20.942]]}, "structure_relaxed_in_r2scan": {"lattice_angstrom": [[4.154, 8.308, 0.0], [-8.308, 4.154, 0.0], [-3.876, -0.816, 36.883]], "species": ["Ti", "Ti", "Ti", "Ti", "As", "Ti", "Ti", "Ti", "Ti", "Ti", "As", "Ti", "Ti", "Ti", "As", "As", "Ti", "As", "Ti", "As", "Ti", "Ti", "Ti", "In", "In", "As", "As", "As", "As", "As", "In", "In", "In", "Ga", "Ga", "Ga", "Ga", "Ga", "As", "As", "As", "As", "As", "In", "In", "In", "In", "In", "As", "As", "As", "As", "As", "Ga", "Ga", "Ga", "Ga", "Ga", "As", "As", "As", "As", "As", "In", "In", "In", "In", "In", "As", "As", "As", "As", "As", "Ga", "Ga", "Ga", "Ga", "Ga", "As", "As", "As", "As", "As", "In", "In", "In", "In", "In", "As", "As", "As", "As", "As", "Ga", "Ga", "Ga", "Ti", "Ga", "Ga", "As", "As", "Ti", "Ti", "Ti", "Ti", "Ti", "As", "As", "Ti", "As", "Ti", "As", "Ti", "Ti", "As", "Ti", "Ti", "Ti", "Ti", "Ti", "Ti", "Ti", "Ti", "Ti", "Ti", "Ti", "Ti", "Ti", "Ti", "Ti", "Ti", "Ti", "Ti", "Ti", "Ti", "Ti", "Ti", "Ti", "Ti", "Ti", "Ti", "Ti", "Ti", "Ti", "Ti", "Ti", "Ti", "Ti", "Ti", "Ti", "Ti"], "cartesian_positions_angstrom": [[-5.323, 6.21, -14.203], [-2.123, 2.088, -14.196], [-0.856, 4.588, -14.155], [1.308, 7.762, -14.307], [3.814, 6.751, -14.569], [-3.464, 8.564, -14.36], [-6.397, 3.591, -14.065], [-0.791, 9.525, -13.728], [-3.842, 3.954, -13.428], [1.951, 5.072, -13.842], [-1.279, 7.064, -14.188], [0.74, 3.057, -12.583], [-2.922, 6.264, -12.294], [-0.305, 0.486, -12.965], [-1.767, 3.88, -11.84], [-4.957, 7.814, -12.276], [1.334, 9.591, -11.631], [-5.387, 2.79, -11.789], [-3.692, 10.092, -12.043], [2.212, 7.058, -11.905], [-0.038, 5.945, -11.64], [-5.679, 5.395, -11.384], [-3.658, 3.896, -10.054], [-1.46, 8.27, -10.819], [1.468, 3.82, -9.906], [0.114, 1.295, -10.696], [-3.611, 9.634, -9.475], [-4.084, 6.26, -9.465], [0.445, 9.78, -9.163], [-0.243, 6.259, -8.836], [-1.14, 2.351, -8.604], [2.354, 7.087, -9.072], [-2.351, 11.95, -9.122], [-4.016, 4.146, -7.461], [-4.066, 8.044, -7.593], [-0.177, 0.308, -7.17], [0.08, 4.35, -7.315], [-0.114, 8.207, -7.317], [-6.212, 4.157, -5.971], [2.195, 4.15, -6.035], [1.921, 8.279, -5.844], [-2.031, 4.182, -5.902], [-2.16, 8.3, -5.977], [-2.077, 10.385, -4.323], [-6.231, 6.231, -4.323], [2.077, 6.231, -4.323], [-2.077, 2.077, -4.323], [-2.077, 6.231, -4.323], [-4.154, 2.077, -2.726], [-4.154, 6.231, -2.726], [-4.154, 10.385, -2.726], [0.0, 2.077, -2.726], [0.0, 6.231, -2.726], [-4.154, 4.154, -1.363], [-4.154, 8.308, -1.363], [0.0, 0.0, -1.363], [0.0, 4.154, -1.363], [0.0, 8.308, -1.363], [-6.231, 4.154, 0.0], [2.077, 4.154, 0.0], [2.077, 8.308, 0.0], [-2.077, 4.154, 0.0], [-2.077, 8.308, 0.0], [-2.077, 10.385, 1.597], [-6.231, 6.231, 1.597], [2.077, 6.231, 1.597], [-2.077, 2.077, 1.597], [-2.077, 6.231, 1.597], [-4.154, 2.077, 3.195], [-4.154, 6.231, 3.195], [-4.154, 10.385, 3.195], [0.0, 2.077, 3.195], [0.0, 6.231, 3.195], [-4.154, 4.154, 4.557], [-4.154, 8.308, 4.557], [0.0, 0.0, 4.557], [0.0, 4.154, 4.557], [0.0, 8.308, 4.557], [-6.245, 4.217, 5.924], [2.059, 4.135, 5.952], [2.08, 8.222, 5.942], [-2.054, 4.14, 5.902], [-2.069, 8.32, 5.901], [-1.993, 2.03, 7.451], [-2.202, 10.424, 7.45], [-2.016, 6.237, 7.468], [-6.415, 6.247, 7.627], [2.022, 6.16, 7.643], [-4.138, 6.158, 8.921], [0.008, 10.266, 8.98], [-0.183, 2.158, 9.296], [-4.133, 10.435, 9.268], [-0.094, 6.226, 9.359], [-3.695, 8.14, 10.317], [-3.713, 4.094, 10.245], [0.607, 8.422, 10.683], [-1.815, 10.203, 10.747], [-1.293, 4.341, 10.891], [3.243, 8.262, 10.782], [-6.033, 7.835, 11.234], [-6.047, 4.423, 11.288], [0.883, 5.8, 11.767], [-1.607, 7.432, 11.898], [0.251, 2.185, 11.878], [-4.246, 3.518, 13.029], [-4.49, 8.606, 13.085], [-3.382, 6.144, 13.156], [-2.004, 9.632, 13.268], [-3.328, 11.892, 13.172], [-1.937, 2.274, 13.311], [-5.902, 5.922, 13.422], [2.652, 6.836, 13.347], [0.398, 8.525, 13.501], [-1.23, 4.884, 13.639], [1.256, 4.001, 13.707], [-2.242, 7.627, 15.101], [1.063, 5.99, 15.241], [-0.051, 2.903, 15.438], [2.92, 8.635, 15.125], [-3.972, 5.083, 15.451], [-1.278, 10.808, 15.37], [-4.032, 10.205, 15.57], [-2.746, 2.645, 15.781], [-5.387, 7.599, 15.741], [-6.773, 4.818, 15.907], [-1.347, 5.274, 16.432], [0.223, 8.428, 16.188], [2.252, 7.153, 17.574], [-2.046, 9.214, 17.588], [0.814, 4.218, 18.031], [-3.422, 6.478, 17.993], [-0.76, 1.476, 17.616], [-4.72, 3.61, 17.716], [-0.371, 6.97, 18.386], [-4.699, 9.04, 18.297], [-2.117, 3.685, 18.488], [-6.243, 5.811, 18.443], [0.657, 9.521, 18.626], [-3.378, 11.619, 18.242], [1.542, 5.784, 20.195], [-2.642, 8.073, 20.062], [-0.121, 2.726, 20.188], [-4.087, 5.001, 20.338], [2.895, 8.406, 20.098], [-1.419, 10.848, 20.211], [-1.405, 5.473, 20.188], [-5.523, 7.506, 20.357], [-2.896, 2.455, 21.133], [-6.896, 4.864, 21.196], [-0.055, 8.251, 21.068], [-4.117, 10.293, 20.924]]}}, {"contact_face": "(10-10)", "contact_strains_percent": [0.1, -5.0], "area_angstrom2": 51.8, "formula": "As27Ga12In12Ti41", "electron_barrier_eV": -0.24, "hole_barrier_eV": 0.76, "interface_energy_J_per_m2": -0.91, "rough_electron_barriers_at_the_semiconductors_upper_and_lower_faces_from_the_field_in_its_middle_eV": [-0.54, 0.06], "depth_of_the_deepest_atom_whose_bonding_differs_from_the_bulks_angstrom": 4.3, "k_mesh": [6, 4, 1], "largest_force_eV_per_angstrom": 0.038, "relaxation_settled": true, "thickest_mixed_layer_angstrom": 2.5, "contact_atoms": 41, "contact_atoms_over_3.6_angstrom_from_the_semiconductors": 18, "structure_from_the_learned_potential": {"lattice_angstrom": [[4.154, 4.154, 0.0], [-8.308, 4.154, 0.0], [1.648, -4.675, 37.399]], "species": ["Ti", "Ti", "Ti", "Ti", "Ti", "Ti", "Ti", "Ti", "As", "Ti", "Ti", "Ti", "As", "As", "Ti", "Ti", "In", "As", "In", "In", "As", "As", "Ga", "Ga", "Ga", "As", "As", "As", "In", "In", "In", "As", "As", "As", "Ga", "Ga", "Ga", "As", "As", "As", "In", "In", "In", "As", "As", "As", "Ga", "Ga", "Ga", "As", "As", "As", "In", "In", "In", "As", "As", "As", "Ga", "Ti", "Ti", "Ti", "Ga", "Ga", "As", "Ti", "As", "As", "Ti", "Ti", "Ti", "Ti", "Ti", "Ti", "Ti", "Ti", "Ti", "Ti", "Ti", "Ti", "Ti", "Ti", "Ti", "Ti", "Ti", "Ti", "Ti", "Ti", "Ti", "Ti", "Ti", "Ti"], "cartesian_positions_angstrom": [[-0.971, 2.857, -15.45], [1.043, 4.886, -16.058], [-4.222, 5.8, -15.437], [-2.091, 7.836, -15.384], [-3.515, 2.911, -14.183], [3.234, 4.386, -14.328], [-6.752, 6.206, -13.967], [-1.754, 5.353, -13.868], [0.591, 4.421, -13.553], [-4.051, 6.369, -12.71], [-5.631, 3.913, -12.573], [-0.909, 2.795, -12.168], [-7.993, 4.733, -12.144], [-3.066, 4.102, -11.896], [2.183, 3.904, -11.679], [0.374, 5.887, -11.312], [-2.148, 6.755, -10.095], [0.421, 3.493, -9.902], [-1.313, 1.495, -9.39], [-5.736, 5.59, -10.23], [-4.041, 6.259, -8.386], [-3.929, 2.303, -8.671], [-4.088, 4.203, -7.144], [-0.127, 0.126, -7.338], [0.066, 4.389, -7.391], [-6.284, 4.192, -5.959], [2.03, 4.141, -5.908], [-1.959, 4.133, -5.936], [-2.077, 6.231, -4.323], [2.077, 2.077, -4.323], [-2.077, 2.077, -4.323], [0.0, 6.231, -2.726], [-4.154, 6.231, -2.726], [0.0, 2.077, -2.726], [-4.154, 4.154, -1.363], [0.0, 0.0, -1.363], [0.0, 4.154, -1.363], [-6.231, 4.154, 0.0], [2.077, 4.154, 0.0], [-2.077, 4.154, 0.0], [-2.077, 6.231, 1.597], [2.077, 2.077, 1.597], [-2.077, 2.077, 1.597], [0.0, 6.231, 3.195], [-4.154, 6.231, 3.195], [0.0, 2.077, 3.195], [-4.154, 4.154, 4.557], [0.0, 0.0, 4.557], [0.0, 4.154, 4.557], [-6.232, 4.164, 5.947], [2.084, 4.104, 5.932], [-2.084, 4.184, 5.95], [-2.12, 2.041, 7.464], [-6.087, 6.217, 7.566], [-2.108, 6.281, 7.579], [0.007, 1.932, 9.126], [-4.08, 2.246, 9.235], [-4.113, 6.256, 9.403], [-1.232, 4.3, 9.641], [-6.29, 6.253, 10.822], [-3.525, 4.175, 10.963], [4.032, 4.166, 10.956], [1.48, 4.724, 11.181], [-0.826, 2.596, 11.54], [-6.031, 3.892, 11.608], [-0.708, 5.827, 11.999], [2.841, 3.292, 13.114], [-2.371, 4.493, 13.306], [-2.436, 1.838, 13.634], [0.206, 3.592, 13.703], [-3.025, 6.943, 13.682], [-4.95, 4.64, 13.768], [-0.8, 5.932, 15.093], [0.02, 0.76, 15.181], [2.23, 2.693, 15.503], [-3.007, 3.813, 15.664], [-3.514, 6.439, 16.451], [1.573, 5.323, 16.446], [-5.767, 4.19, 16.307], [-0.37, 3.2, 16.474], [3.178, 3.854, 17.936], [-4.156, 2.718, 18.074], [1.117, 1.64, 18.056], [-1.872, 4.851, 17.985], [-2.641, 7.328, 19.135], [-1.501, 2.226, 19.1], [-4.538, 5.367, 18.801], [0.593, 4.274, 19.221], [0.02, 0.727, 20.683], [-2.974, 3.821, 20.524], [2.234, 2.775, 20.531], [-0.936, 5.833, 20.661]]}, "structure_relaxed_in_r2scan": {"lattice_angstrom": [[4.154, 4.154, 0.0], [-8.308, 4.154, 0.0], [1.74, -4.631, 37.331]], "species": ["Ti", "Ti", "Ti", "Ti", "Ti", "Ti", "Ti", "Ti", "As", "Ti", "Ti", "Ti", "As", "As", "Ti", "Ti", "In", "As", "In", "In", "As", "As", "Ga", "Ga", "Ga", "As", "As", "As", "In", "In", "In", "As", "As", "As", "Ga", "Ga", "Ga", "As", "As", "As", "In", "In", "In", "As", "As", "As", "Ga", "Ga", "Ga", "As", "As", "As", "In", "In", "In", "As", "As", "As", "Ga", "Ti", "Ti", "Ti", "Ga", "Ga", "As", "Ti", "As", "As", "Ti", "Ti", "Ti", "Ti", "Ti", "Ti", "Ti", "Ti", "Ti", "Ti", "Ti", "Ti", "Ti", "Ti", "Ti", "Ti", "Ti", "Ti", "Ti", "Ti", "Ti", "Ti", "Ti", "Ti"], "cartesian_positions_angstrom": [[-1.062, 2.746, -15.436], [0.975, 4.804, -16.026], [-4.34, 5.777, -15.417], [-2.112, 7.71, -15.385], [-3.62, 2.831, -14.158], [3.149, 4.296, -14.296], [-6.87, 6.16, -14.008], [-1.824, 5.154, -14.021], [0.54, 4.382, -13.485], [-3.928, 6.325, -12.659], [-5.654, 3.986, -12.545], [-0.98, 2.674, -12.179], [-8.006, 4.687, -12.117], [-3.094, 4.014, -11.871], [2.173, 3.832, -11.649], [0.298, 5.809, -11.249], [-2.156, 6.845, -10.082], [0.377, 3.453, -9.861], [-1.382, 1.463, -9.411], [-5.716, 5.604, -10.186], [-4.012, 6.272, -8.353], [-3.954, 2.326, -8.632], [-4.097, 4.223, -7.115], [-0.16, 0.154, -7.363], [0.045, 4.391, -7.409], [-6.307, 4.198, -5.95], [2.01, 4.14, -5.898], [-1.963, 4.135, -5.914], [-2.077, 6.231, -4.323], [2.077, 2.077, -4.323], [-2.077, 2.077, -4.323], [0.0, 6.231, -2.726], [-4.154, 6.231, -2.726], [0.0, 2.077, -2.726], [-4.154, 4.154, -1.363], [0.0, 0.0, -1.363], [0.0, 4.154, -1.363], [-6.231, 4.154, 0.0], [2.077, 4.154, 0.0], [-2.077, 4.154, 0.0], [-2.077, 6.231, 1.597], [2.077, 2.077, 1.597], [-2.077, 2.077, 1.597], [0.0, 6.231, 3.195], [-4.154, 6.231, 3.195], [0.0, 2.077, 3.195], [-4.154, 4.154, 4.557], [0.0, 0.0, 4.557], [0.0, 4.154, 4.557], [-6.228, 4.246, 5.928], [2.086, 4.117, 5.926], [-2.089, 4.2, 5.928], [-2.103, 2.06, 7.466], [-6.047, 6.269, 7.631], [-2.123, 6.344, 7.509], [0.011, 1.779, 9.089], [-4.099, 2.216, 9.205], [-4.051, 6.2, 9.419], [-1.47, 4.425, 9.613], [-6.297, 6.274, 10.809], [-3.549, 4.086, 11.013], [4.001, 4.139, 10.933], [1.444, 4.762, 11.029], [-0.784, 2.66, 11.357], [-6.089, 3.896, 11.624], [-0.768, 5.856, 11.921], [2.839, 3.286, 13.061], [-2.319, 4.525, 13.32], [-2.499, 1.932, 13.457], [0.257, 3.628, 13.552], [-3.044, 6.956, 13.715], [-4.876, 4.462, 13.744], [-0.758, 5.954, 15.012], [-0.009, 0.712, 15.177], [2.196, 2.607, 15.429], [-2.977, 3.727, 15.643], [-3.582, 6.356, 16.425], [1.54, 5.213, 16.313], [-5.79, 4.136, 16.278], [-0.404, 3.133, 16.356], [3.238, 3.86, 17.94], [-4.102, 2.699, 18.027], [1.194, 1.642, 18.018], [-1.839, 4.85, 17.972], [-2.569, 7.332, 19.011], [-1.453, 2.221, 18.949], [-4.494, 5.356, 18.818], [0.655, 4.24, 19.029], [0.059, 0.664, 20.589], [-2.922, 3.793, 20.487], [2.267, 2.759, 20.516], [-0.903, 5.809, 20.598]]}}, {"contact_face": "(0001)", "contact_strains_percent": [3.8, -4.5], "area_angstrom2": 103.5, "formula": "As56Ga24In24Ti80", "electron_barrier_eV": -0.2, "hole_barrier_eV": 0.72, "interface_energy_J_per_m2": -0.8, "rough_electron_barriers_at_the_semiconductors_upper_and_lower_faces_from_the_field_in_its_middle_eV": [-0.31, -0.09], "depth_of_the_deepest_atom_whose_bonding_differs_from_the_bulks_angstrom": 4.5, "k_mesh": [4, 2, 1], "largest_force_eV_per_angstrom": 0.115, "relaxation_settled": true, "thickest_mixed_layer_angstrom": 4.6, "contact_atoms": 80, "contact_atoms_over_3.6_angstrom_from_the_semiconductors": 33, "structure_from_the_learned_potential": {"lattice_angstrom": [[4.154, 4.154, 0.0], [-12.462, 12.462, 0.0], [0.565, 2.369, 37.858]], "species": ["Ti", "Ti", "Ti", "Ti", "Ti", "Ti", "Ti", "Ti", "Ti", "Ti", "Ti", "Ti", "Ti", "Ti", "As", "As", "As", "As", "Ti", "Ti", "Ti", "Ti", "Ti", "Ti", "Ti", "Ti", "Ti", "Ti", "As", "As", "As", "Ti", "In", "In", "In", "In", "In", "In", "As", "As", "As", "As", "Ti", "As", "As", "Ga", "Ga", "Ga", "Ga", "Ga", "Ga", "As", "As", "As", "As", "As", "As", "In", "In", "In", "In", "In", "In", "As", "As", "As", "As", "As", "As", "Ga", "Ga", "Ga", "Ga", "Ga", "Ga", "As", "As", "As", "As", "As", "As", "In", "In", "In", "In", "In", "In", "As", "As", "As", "As", "As", "As", "Ga", "Ga", "Ga", "Ga", "Ga", "Ga", "As", "As", "As", "As", "As", "As", "In", "In", "In", "In", "In", "In", "As", "As", "As", "As", "As", "As", "Ga", "Ga", "Ga", "Ga", "Ti", "As", "Ga", "Ti", "Ga", "As", "Ti", "Ti", "Ti", "Ti", "Ti", "Ti", "Ti", "Ti", "Ti", "Ti", "As", "As", "As", "As", "As", "Ti", "Ti", "Ti", "Ti", "Ti", "Ti", "Ti", "Ti", "Ti", "Ti", "Ti", "Ti", "Ti", "Ti", "Ti", "Ti", "Ti", "Ti", "Ti", "Ti", "Ti", "Ti", "Ti", "Ti", "Ti", "Ti", "Ti", "Ti", "Ti", "Ti", "Ti", "Ti", "Ti", "Ti", "Ti", "Ti", "Ti", "Ti", "Ti", "Ti", "Ti", "Ti"], "cartesian_positions_angstrom": [[2.835, 2.93, -15.751], [-6.872, 14.558, -15.639], [-11.632, 13.254, -15.629], [-5.735, 8.65, -15.544], [-2.998, 7.872, -15.448], [-6.303, 11.484, -15.575], [-0.459, 6.565, -15.62], [-2.54, 4.551, -15.593], [-8.459, 9.382, -15.434], [-1.932, 1.514, -15.549], [-3.615, 10.716, -15.358], [0.104, 3.67, -15.511], [-8.9, 12.443, -15.427], [-5.036, 5.79, -15.244], [-8.504, 14.388, -13.598], [-4.322, 3.831, -13.5], [-7.898, 10.79, -13.385], [-4.63, 7.659, -13.312], [1.354, 2.347, -13.388], [-2.49, 6.175, -13.246], [-0.748, 0.364, -13.243], [-6.271, 13.101, -13.18], [-1.663, 3.197, -13.299], [-5.3, 10.201, -13.097], [-10.456, 11.891, -13.095], [0.49, 5.285, -13.11], [-2.452, 9.176, -12.925], [-7.212, 8.033, -12.865], [1.74, 3.85, -11.275], [-5.026, 12.007, -11.304], [-1.416, 4.884, -11.417], [-8.724, 14.827, -11.15], [-11.359, 13.342, -10.89], [-2.313, 7.266, -10.362], [-2.415, 2.464, -10.563], [-10.085, 10.388, -10.456], [-6.39, 6.276, -10.315], [-6.18, 9.68, -10.295], [-0.185, 6.585, -8.766], [-8.333, 14.433, -8.659], [-4.231, 6.416, -8.701], [-0.221, 1.954, -8.788], [1.953, 3.253, -8.845], [-8.219, 10.319, -8.677], [-4.205, 10.274, -8.553], [-8.347, 8.237, -7.297], [-8.237, 12.353, -7.292], [-4.128, 4.361, -7.308], [-4.162, 8.312, -7.157], [0.104, -0.04, -7.256], [-0.139, 4.397, -7.476], [-6.226, 12.466, -5.899], [-10.324, 12.457, -5.926], [-2.03, 8.316, -5.893], [-6.281, 8.305, -5.89], [2.052, 4.111, -6.043], [-2.05, 4.18, -5.958], [-6.231, 10.385, -4.323], [-10.385, 10.385, -4.323], [-2.077, 6.231, -4.323], [-6.231, 6.231, -4.323], [2.077, 2.077, -4.323], [-2.077, 2.077, -4.323], [-4.154, 10.385, -2.726], [-8.308, 10.385, -2.726], [0.0, 6.231, -2.726], [-4.154, 6.231, -2.726], [-8.308, 14.54, -2.726], [0.0, 2.077, -2.726], [-8.308, 8.308, -1.363], [-8.308, 12.462, -1.363], [-4.154, 4.154, -1.363], [-4.154, 8.308, -1.363], [0.0, 0.0, -1.363], [0.0, 4.154, -1.363], [-6.231, 12.462, 0.0], [-10.385, 12.462, 0.0], [-2.077, 8.308, 0.0], [-6.231, 8.308, 0.0], [2.077, 4.154, 0.0], [-2.077, 4.154, 0.0], [-6.231, 10.385, 1.597], [-10.385, 10.385, 1.597], [-2.077, 6.231, 1.597], [-6.231, 6.231, 1.597], [2.077, 2.077, 1.597], [-2.077, 2.077, 1.597], [-4.154, 10.385, 3.195], [-8.308, 10.385, 3.195], [0.0, 6.231, 3.195], [-4.154, 6.231, 3.195], [-8.308, 14.54, 3.195], [0.0, 2.077, 3.195], [-8.308, 8.308, 4.557], [-8.308, 12.462, 4.557], [-4.154, 4.154, 4.557], [-4.154, 8.308, 4.557], [0.0, 0.0, 4.557], [0.0, 4.154, 4.557], [-6.24, 12.553, 5.971], [-10.363, 12.432, 5.95], [-2.076, 8.331, 5.899], [-6.227, 8.34, 5.974], [2.066, 4.104, 5.935], [-2.085, 4.175, 5.912], [-2.046, 2.074, 7.432], [-2.016, 6.279, 7.462], [-2.152, 10.374, 7.513], [-6.39, 10.471, 7.529], [1.982, 2.023, 7.546], [-6.219, 14.598, 7.674], [-4.092, 5.77, 9.031], [-4.24, 10.442, 9.149], [0.064, 5.909, 9.146], [-0.124, 1.914, 9.154], [-8.45, 14.401, 9.275], [-8.134, 10.29, 9.691], [-7.315, 8.124, 10.581], [-6.276, 11.846, 10.617], [-3.702, 3.747, 10.605], [3.583, 4.075, 10.618], [-2.009, 5.982, 10.693], [-2.315, 8.411, 10.883], [-0.047, 3.807, 10.728], [-6.486, 14.588, 10.756], [-4.761, 7.152, 10.984], [-10.348, 12.856, 11.091], [-4.251, 9.96, 11.646], [1.748, 5.055, 12.656], [-4.842, 12.915, 12.747], [-0.755, 9.131, 12.864], [-9.896, 14.753, 12.744], [-2.117, 4.077, 12.79], [-6.162, 7.917, 12.964], [-8.999, 11.688, 12.975], [-3.224, 7.333, 13.184], [-11.937, 12.488, 13.092], [-6.556, 10.501, 13.102], [-0.728, 6.243, 13.195], [-7.216, 14.068, 13.196], [-0.102, 2.526, 13.187], [-2.988, 9.918, 13.857], [0.248, 4.484, 15.042], [-6.216, 12.349, 15.149], [-5.268, 9.418, 15.215], [-4.952, 6.541, 15.32], [-8.845, 13.404, 15.203], [-8.086, 10.136, 15.244], [-0.177, 7.553, 15.283], [-2.402, 5.479, 15.297], [-1.729, 2.358, 15.221], [2.995, 3.762, 15.276], [-10.687, 11.203, 15.39], [1.032, 1.564, 15.388], [-3.421, 11.677, 15.62], [-2.706, 8.382, 15.817], [-10.382, 12.76, 17.693], [-8.347, 14.804, 17.606], [1.382, 3.24, 17.551], [-1.366, 3.996, 17.528], [-0.673, 1.116, 17.627], [0.757, 6.066, 17.498], [-1.851, 6.894, 17.766], [-4.558, 7.94, 17.782], [-4.082, 4.955, 17.616], [-2.456, 10.14, 17.881], [-5.135, 10.972, 17.633], [-7.842, 11.859, 17.556], [-7.098, 9.027, 17.774], [-5.625, 13.793, 17.559], [0.952, 1.642, 19.892], [3.063, 3.621, 19.931], [0.316, 4.551, 19.874], [-2.34, 5.394, 19.973], [-1.798, 2.478, 19.874], [-0.246, 7.486, 19.952], [-2.815, 8.541, 20.146], [-5.478, 9.376, 20.112], [-4.874, 6.514, 20.158], [-3.494, 11.547, 20.069], [-6.184, 12.32, 19.96], [-8.734, 13.27, 20.033], [-8.207, 10.317, 20.031], [-10.864, 11.149, 19.979]]}, "structure_relaxed_in_r2scan": {"lattice_angstrom": [[4.154, 4.154, 0.0], [-12.462, 12.462, 0.0], [0.486, 2.639, 37.813]], "species": ["Ti", "Ti", "Ti", "Ti", "Ti", "Ti", "Ti", "Ti", "Ti", "Ti", "Ti", "Ti", "Ti", "Ti", "As", "As", "As", "As", "Ti", "Ti", "Ti", "Ti", "Ti", "Ti", "Ti", "Ti", "Ti", "Ti", "As", "As", "As", "Ti", "In", "In", "In", "In", "In", "In", "As", "As", "As", "As", "Ti", "As", "As", "Ga", "Ga", "Ga", "Ga", "Ga", "Ga", "As", "As", "As", "As", "As", "As", "In", "In", "In", "In", "In", "In", "As", "As", "As", "As", "As", "As", "Ga", "Ga", "Ga", "Ga", "Ga", "Ga", "As", "As", "As", "As", "As", "As", "In", "In", "In", "In", "In", "In", "As", "As", "As", "As", "As", "As", "Ga", "Ga", "Ga", "Ga", "Ga", "Ga", "As", "As", "As", "As", "As", "As", "In", "In", "In", "In", "In", "In", "As", "As", "As", "As", "As", "As", "Ga", "Ga", "Ga", "Ga", "Ti", "As", "Ga", "Ti", "Ga", "As", "Ti", "Ti", "Ti", "Ti", "Ti", "Ti", "Ti", "Ti", "Ti", "Ti", "As", "As", "As", "As", "As", "Ti", "Ti", "Ti", "Ti", "Ti", "Ti", "Ti", "Ti", "Ti", "Ti", "Ti", "Ti", "Ti", "Ti", "Ti", "Ti", "Ti", "Ti", "Ti", "Ti", "Ti", "Ti", "Ti", "Ti", "Ti", "Ti", "Ti", "Ti", "Ti", "Ti", "Ti", "Ti", "Ti", "Ti", "Ti", "Ti", "Ti", "Ti", "Ti", "Ti", "Ti", "Ti"], "cartesian_positions_angstrom": [[2.882, 2.802, -15.843], [-6.82, 14.471, -15.654], [-11.625, 13.156, -15.735], [-5.632, 8.615, -15.598], [-2.879, 7.898, -15.359], [-6.245, 11.386, -15.595], [-0.482, 6.383, -15.779], [-2.525, 4.35, -15.618], [-8.367, 9.28, -15.443], [-1.875, 1.414, -15.621], [-3.534, 10.683, -15.383], [0.175, 3.508, -15.643], [-8.889, 12.347, -15.483], [-4.98, 5.766, -15.292], [-8.506, 14.239, -13.64], [-4.499, 3.716, -13.626], [-7.95, 10.726, -13.317], [-4.63, 7.595, -13.296], [1.372, 2.229, -13.469], [-2.483, 6.162, -13.25], [-0.714, 0.257, -13.353], [-6.236, 13.065, -13.226], [-1.556, 3.112, -13.371], [-5.278, 10.154, -13.138], [-10.476, 11.762, -13.059], [0.516, 5.282, -13.267], [-2.475, 9.176, -12.873], [-7.183, 7.957, -12.821], [1.678, 3.818, -11.46], [-5.075, 11.962, -11.31], [-1.393, 4.859, -11.477], [-8.78, 14.783, -11.213], [-11.455, 13.321, -10.947], [-2.261, 7.227, -10.339], [-2.43, 2.416, -10.682], [-10.182, 10.332, -10.441], [-6.406, 6.341, -10.289], [-6.227, 9.653, -10.312], [-0.11, 6.461, -8.764], [-8.331, 14.485, -8.661], [-4.217, 6.356, -8.703], [-0.213, 1.951, -8.782], [1.959, 3.307, -9.072], [-8.261, 10.34, -8.686], [-4.24, 10.278, -8.543], [-8.362, 8.253, -7.305], [-8.266, 12.393, -7.306], [-4.127, 4.288, -7.326], [-4.157, 8.287, -7.178], [0.082, -0.032, -7.249], [-0.085, 4.339, -7.371], [-6.245, 12.467, -5.899], [-10.335, 12.46, -5.914], [-2.03, 8.307, -5.892], [-6.282, 8.302, -5.894], [2.058, 4.129, -5.987], [-2.068, 4.172, -5.938], [-6.231, 10.385, -4.323], [-10.385, 10.385, -4.323], [-2.077, 6.231, -4.323], [-6.231, 6.231, -4.323], [2.077, 2.077, -4.323], [-2.077, 2.077, -4.323], [-4.154, 10.385, -2.726], [-8.308, 10.385, -2.726], [0.0, 6.231, -2.726], [-4.154, 6.231, -2.726], [-8.308, 14.54, -2.726], [0.0, 2.077, -2.726], [-8.308, 8.308, -1.363], [-8.308, 12.462, -1.363], [-4.154, 4.154, -1.363], [-4.154, 8.308, -1.363], [0.0, 0.0, -1.363], [0.0, 4.154, -1.363], [-6.231, 12.462, 0.0], [-10.385, 12.462, 0.0], [-2.077, 8.308, 0.0], [-6.231, 8.308, 0.0], [2.077, 4.154, 0.0], [-2.077, 4.154, 0.0], [-6.231, 10.385, 1.597], [-10.385, 10.385, 1.597], [-2.077, 6.231, 1.597], [-6.231, 6.231, 1.597], [2.077, 2.077, 1.597], [-2.077, 2.077, 1.597], [-4.154, 10.385, 3.195], [-8.308, 10.385, 3.195], [0.0, 6.231, 3.195], [-4.154, 6.231, 3.195], [-8.308, 14.54, 3.195], [0.0, 2.077, 3.195], [-8.308, 8.308, 4.557], [-8.308, 12.462, 4.557], [-4.154, 4.154, 4.557], [-4.154, 8.308, 4.557], [0.0, 0.0, 4.557], [0.0, 4.154, 4.557], [-6.229, 12.548, 5.934], [-10.361, 12.424, 5.948], [-2.079, 8.343, 5.9], [-6.233, 8.361, 5.94], [2.061, 4.121, 5.901], [-2.089, 4.186, 5.905], [-2.13, 2.072, 7.43], [-2.039, 6.293, 7.491], [-2.205, 10.414, 7.502], [-6.43, 10.478, 7.53], [2.009, 2.052, 7.523], [-6.108, 14.568, 7.684], [-4.16, 5.746, 8.978], [-4.275, 10.451, 9.14], [0.014, 5.85, 9.187], [-0.138, 1.881, 9.073], [-8.394, 14.428, 9.207], [-8.101, 10.358, 9.767], [-7.254, 8.133, 10.552], [-6.173, 11.935, 10.497], [-3.743, 3.633, 10.674], [3.605, 4.062, 10.575], [-2.224, 5.982, 10.659], [-2.304, 8.46, 10.888], [-0.648, 3.697, 10.598], [-6.449, 14.662, 10.695], [-4.758, 7.198, 10.95], [-10.324, 12.952, 10.997], [-4.316, 10.051, 11.674], [1.881, 5.152, 12.592], [-4.869, 13.102, 12.667], [-0.758, 9.212, 12.819], [-9.87, 14.831, 12.733], [-2.176, 4.143, 12.734], [-6.156, 8.004, 12.934], [-8.986, 11.748, 12.902], [-3.269, 7.435, 13.16], [-11.923, 12.602, 13.018], [-6.581, 10.604, 13.098], [-0.665, 6.321, 13.171], [-7.302, 14.069, 13.087], [-0.034, 2.705, 13.011], [-2.979, 10.008, 13.806], [0.248, 4.541, 14.982], [-6.245, 12.44, 15.093], [-5.31, 9.468, 15.177], [-4.974, 6.654, 15.288], [-8.907, 13.377, 15.184], [-8.151, 10.26, 15.251], [-0.28, 7.689, 15.332], [-2.46, 5.56, 15.255], [-1.784, 2.433, 15.047], [3.02, 3.807, 15.206], [-10.812, 11.244, 15.267], [0.956, 1.663, 15.311], [-3.428, 11.78, 15.545], [-2.812, 8.504, 15.787], [-10.459, 12.806, 17.556], [-8.41, 14.897, 17.507], [1.308, 3.345, 17.411], [-1.414, 4.061, 17.369], [-0.771, 1.207, 17.478], [0.689, 6.118, 17.365], [-1.985, 7.048, 17.723], [-4.647, 8.067, 17.729], [-4.126, 5.117, 17.565], [-2.532, 10.222, 17.842], [-5.173, 11.111, 17.485], [-7.851, 11.959, 17.512], [-7.165, 9.148, 17.719], [-5.712, 13.948, 17.48], [0.945, 1.738, 19.809], [3.029, 3.728, 19.858], [0.292, 4.624, 19.783], [-2.379, 5.385, 19.875], [-1.824, 2.584, 19.79], [-0.328, 7.446, 19.847], [-2.764, 8.798, 20.255], [-5.472, 9.564, 20.051], [-4.86, 6.714, 20.109], [-3.432, 11.716, 20.076], [-6.168, 12.432, 19.908], [-8.757, 13.397, 20.0], [-8.234, 10.454, 20.029], [-10.922, 11.277, 19.977]]}}, {"contact_face": "(0001)", "contact_strains_percent": [-1.9, -5.6], "area_angstrom2": 103.5, "formula": "As54Ga24In24Ti95", "electron_barrier_eV": -0.07, "hole_barrier_eV": 0.59, "interface_energy_J_per_m2": -0.81, "rough_electron_barriers_at_the_semiconductors_upper_and_lower_faces_from_the_field_in_its_middle_eV": [-0.26, 0.13], "k_mesh": [4, 2, 1], "largest_force_eV_per_angstrom": 0.084, "relaxation_settled": true, "thickest_mixed_layer_angstrom": 2.8, "contact_atoms": 95, "contact_atoms_over_3.6_angstrom_from_the_semiconductors": 45, "structure_from_the_learned_potential": {"lattice_angstrom": [[-8.308, 0.0, 0.0], [-4.154, -12.462, 0.0], [-1.941, 1.413, 39.056]], "species": ["Ti", "Ti", "Ti", "Ti", "Ti", "Ti", "Ti", "Ti", "Ti", "Ti", "Ti", "Ti", "Ti", "Ti", "Ti", "Ti", "As", "As", "Ti", "Ti", "As", "As", "As", "As", "Ti", "Ti", "Ti", "Ti", "Ti", "Ti", "In", "Ti", "In", "In", "In", "In", "As", "As", "As", "As", "As", "As", "In", "Ga", "Ga", "Ga", "Ga", "Ga", "Ga", "As", "As", "As", "As", "As", "As", "In", "In", "In", "In", "In", "In", "As", "As", "As", "As", "As", "As", "Ga", "Ga", "Ga", "Ga", "Ga", "Ga", "As", "As", "As", "As", "As", "As", "In", "In", "In", "In", "In", "In", "As", "As", "As", "As", "As", "As", "Ga", "Ga", "Ga", "Ga", "Ga", "Ga", "As", "As", "As", "As", "As", "As", "In", "In", "In", "In", "In", "In", "As", "Ga", "Ga", "As", "As", "Ga", "Ga", "As", "As", "Ga", "Ti", "Ga", "Ti", "Ti", "Ti", "Ti", "Ti", "Ti", "Ti", "Ti", "Ti", "As", "As", "As", "As", "As", "As", "Ti", "As", "Ti", "Ti", "Ti", "Ti", "Ti", "Ti", "Ti", "Ti", "Ti", "Ti", "Ti", "Ti", "Ti", "Ti", "Ti", "Ti", "Ti", "Ti", "Ti", "Ti", "Ti", "Ti", "Ti", "Ti", "Ti", "Ti", "Ti", "Ti", "Ti", "Ti", "Ti", "Ti", "Ti", "Ti", "Ti", "Ti", "Ti", "Ti", "Ti", "Ti", "Ti", "Ti", "Ti", "Ti", "Ti", "Ti", "Ti", "Ti", "Ti", "Ti", "Ti", "Ti", "Ti", "Ti", "Ti", "Ti", "Ti", "Ti", "Ti"], "cartesian_positions_angstrom": [[-8.011, -1.55, -15.498], [-2.443, -6.516, -15.333], [-5.364, -6.518, -15.351], [-8.046, -6.554, -15.096], [-6.66, -4.09, -15.099], [-9.39, -9.071, -14.842], [-1.061, -4.133, -15.139], [-6.743, -9.108, -14.806], [-5.232, -11.508, -14.828], [-10.872, -11.5, -14.78], [-3.902, -9.013, -14.735], [-2.428, -1.64, -14.787], [-8.017, -11.719, -14.638], [-5.286, -1.598, -14.75], [-3.865, -4.184, -14.398], [-7.986, -1.474, -13.131], [-3.921, -6.576, -13.19], [-8.081, -7.938, -12.765], [-6.44, -5.802, -12.894], [-9.707, -5.84, -12.88], [-6.144, -12.412, -12.63], [-9.804, -12.252, -12.601], [-5.719, -3.322, -12.738], [-1.933, -3.318, -12.823], [-10.692, -8.474, -12.418], [-5.492, -8.442, -12.411], [-7.779, -10.428, -12.231], [-3.99, -10.959, -12.149], [-3.896, -1.653, -12.172], [-3.918, -4.752, -11.245], [-8.024, -4.008, -11.17], [-0.969, -1.379, -10.662], [-10.28, -9.912, -10.066], [-10.211, -6.781, -10.094], [-6.186, -6.584, -10.116], [-5.657, -9.578, -9.779], [-4.016, -11.688, -9.578], [-2.971, -2.757, -10.039], [-7.816, -2.379, -8.729], [-4.026, -5.912, -8.718], [-8.088, -10.328, -8.677], [-8.212, -6.394, -8.474], [-5.145, -1.894, -8.691], [-8.312, -8.394, -7.108], [-8.181, -4.289, -7.22], [-4.279, -8.245, -7.61], [-4.039, -3.984, -7.258], [-4.164, 0.117, -7.322], [0.054, -0.28, -7.324], [-10.511, -8.338, -5.994], [-1.983, -4.135, -5.928], [-6.177, -8.304, -5.906], [-6.126, -4.166, -5.874], [-6.231, 0.036, -5.915], [-2.058, -0.031, -6.005], [-10.385, -10.385, -4.323], [-2.077, -6.231, -4.323], [-6.231, -10.385, -4.323], [-6.231, -6.231, -4.323], [-6.231, -2.077, -4.323], [-2.077, -2.077, -4.323], [-8.308, -10.385, -2.726], [-8.308, -6.231, -2.726], [-4.154, -10.385, -2.726], [-4.154, -6.231, -2.726], [-4.154, -2.077, -2.726], [-8.308, -2.077, -2.726], [-8.308, -8.308, -1.363], [-8.308, -4.154, -1.363], [-4.154, -8.308, -1.363], [-4.154, -4.154, -1.363], [-4.154, 0.0, -1.363], [0.0, 0.0, -1.363], [-10.385, -8.308, 0.0], [-2.077, -4.154, 0.0], [-6.231, -8.308, 0.0], [-6.231, -4.154, 0.0], [-6.231, 0.0, 0.0], [-2.077, 0.0, 0.0], [-10.385, -10.385, 1.597], [-2.077, -6.231, 1.597], [-6.231, -10.385, 1.597], [-6.231, -6.231, 1.597], [-6.231, -2.077, 1.597], [-2.077, -2.077, 1.597], [-8.308, -10.385, 3.195], [-8.308, -6.231, 3.195], [-4.154, -10.385, 3.195], [-4.154, -6.231, 3.195], [-4.154, -2.077, 3.195], [-8.308, -2.077, 3.195], [-8.308, -8.308, 4.557], [-8.308, -4.154, 4.557], [-4.154, -8.308, 4.557], [-4.154, -4.154, 4.557], [-4.154, 0.0, 4.557], [0.0, 0.0, 4.557], [-10.386, -8.292, 5.903], [-2.122, -4.117, 5.946], [-6.244, -8.333, 6.012], [-6.186, -4.058, 6.017], [-6.198, -0.139, 5.876], [-2.101, -0.02, 5.932], [-10.276, -10.475, 7.312], [-10.173, -6.218, 7.481], [-6.016, -6.19, 7.513], [-2.176, -2.043, 7.619], [-6.42, -10.45, 7.602], [-5.995, -2.011, 7.786], [-4.058, -10.714, 8.953], [-8.21, -2.194, 9.248], [-3.913, -0.732, 9.447], [-8.561, -10.313, 9.421], [-4.182, -6.583, 9.538], [-9.356, -4.732, 9.727], [-1.115, -0.06, 10.069], [-4.472, -3.297, 9.896], [-7.159, -5.88, 9.901], [-10.095, -7.409, 9.916], [-10.359, -12.199, 10.187], [-3.975, -8.9, 10.574], [-2.067, -2.411, 10.682], [-6.97, -3.681, 11.196], [-3.141, -4.956, 11.368], [-7.155, -11.31, 11.633], [-9.748, -9.279, 11.763], [-5.581, -6.643, 11.83], [-3.85, -11.345, 12.021], [-4.542, -1.694, 11.946], [-8.654, -6.526, 11.927], [-7.088, -1.337, 12.11], [-7.301, -8.641, 12.334], [-9.257, -4.124, 12.479], [-9.473, -11.597, 12.724], [-5.114, -4.228, 12.752], [-2.849, -7.161, 12.797], [-4.814, -9.12, 13.008], [-2.146, -0.884, 12.854], [-3.024, -3.113, 13.973], [-8.6, -2.219, 14.027], [-7.266, -5.072, 14.085], [-7.804, -10.181, 14.375], [-9.096, -7.946, 14.43], [-10.823, -10.42, 14.659], [-5.408, -11.442, 14.489], [-6.387, -7.643, 14.572], [-6.874, -0.304, 14.594], [-3.954, -0.406, 14.616], [-9.997, -5.46, 14.545], [-5.81, -2.702, 14.6], [-4.431, -5.733, 14.571], [-3.484, -8.146, 15.162], [-4.449, -1.779, 16.939], [-7.219, -1.825, 16.894], [-5.882, -4.392, 16.763], [-1.735, -1.592, 16.515], [-8.65, -4.091, 16.534], [-7.5, -6.637, 16.75], [-3.141, -4.226, 16.62], [-10.15, -6.752, 17.019], [-8.563, -9.185, 16.898], [-4.597, -6.883, 17.118], [-11.267, -9.242, 17.414], [-9.775, -11.78, 16.946], [-5.643, -9.406, 16.6], [-4.193, -11.74, 16.93], [-7.061, -11.637, 16.876], [-4.36, -0.25, 19.398], [-7.126, -0.208, 19.363], [-5.819, -2.716, 19.335], [-1.59, -0.206, 19.127], [-8.61, -2.674, 19.091], [-7.259, -5.205, 19.099], [-3.007, -2.692, 19.074], [-10.0, -5.184, 19.189], [-8.708, -7.698, 19.324], [-4.481, -5.181, 19.19], [-3.1, -7.644, 19.563], [-9.915, -10.253, 19.485], [-5.938, -7.722, 19.288], [-4.499, -10.157, 19.368], [-7.22, -10.124, 19.355], [-4.464, -1.762, 21.87], [-7.185, -1.734, 21.867], [-5.858, -4.206, 21.629], [-1.68, -1.76, 21.432], [-8.63, -4.2, 21.436], [-7.244, -6.784, 21.67], [-3.063, -4.229, 21.423], [-9.991, -6.688, 21.781], [-8.619, -9.215, 21.834], [-4.494, -6.788, 21.754], [-11.31, -9.263, 21.931], [-9.935, -11.742, 21.861], [-5.805, -9.236, 21.831], [-4.344, -11.685, 21.682], [-7.239, -11.676, 21.655]]}, "structure_relaxed_in_r2scan": {"lattice_angstrom": [[-8.308, 0.0, 0.0], [-4.154, -12.462, 0.0], [-1.963, 1.393, 39.022]], "species": ["Ti", "Ti", "Ti", "Ti", "Ti", "Ti", "Ti", "Ti", "Ti", "Ti", "Ti", "Ti", "Ti", "Ti", "Ti", "Ti", "As", "As", "Ti", "Ti", "As", "As", "As", "As", "Ti", "Ti", "Ti", "Ti", "Ti", "Ti", "In", "Ti", "In", "In", "In", "In", "As", "As", "As", "As", "As", "As", "In", "Ga", "Ga", "Ga", "Ga", "Ga", "Ga", "As", "As", "As", "As", "As", "As", "In", "In", "In", "In", "In", "In", "As", "As", "As", "As", "As", "As", "Ga", "Ga", "Ga", "Ga", "Ga", "Ga", "As", "As", "As", "As", "As", "As", "In", "In", "In", "In", "In", "In", "As", "As", "As", "As", "As", "As", "Ga", "Ga", "Ga", "Ga", "Ga", "Ga", "As", "As", "As", "As", "As", "As", "In", "In", "In", "In", "In", "In", "As", "Ga", "Ga", "As", "As", "Ga", "Ga", "As", "As", "Ga", "Ti", "Ga", "Ti", "Ti", "Ti", "Ti", "Ti", "Ti", "Ti", "Ti", "Ti", "As", "As", "As", "As", "As", "As", "Ti", "As", "Ti", "Ti", "Ti", "Ti", "Ti", "Ti", "Ti", "Ti", "Ti", "Ti", "Ti", "Ti", "Ti", "Ti", "Ti", "Ti", "Ti", "Ti", "Ti", "Ti", "Ti", "Ti", "Ti", "Ti", "Ti", "Ti", "Ti", "Ti", "Ti", "Ti", "Ti", "Ti", "Ti", "Ti", "Ti", "Ti", "Ti", "Ti", "Ti", "Ti", "Ti", "Ti", "Ti", "Ti", "Ti", "Ti", "Ti", "Ti", "Ti", "Ti", "Ti", "Ti", "Ti", "Ti", "Ti", "Ti", "Ti", "Ti", "Ti"], "cartesian_positions_angstrom": [[-7.982, -1.56, -15.456], [-2.411, -6.464, -15.286], [-5.376, -6.484, -15.343], [-8.062, -6.583, -15.067], [-6.678, -4.092, -15.134], [-9.41, -9.054, -14.857], [-1.036, -4.115, -15.15], [-6.736, -9.103, -14.833], [-5.221, -11.477, -14.827], [-10.894, -11.471, -14.767], [-3.911, -8.981, -14.739], [-2.412, -1.62, -14.767], [-7.978, -11.72, -14.619], [-5.271, -1.568, -14.75], [-3.884, -4.137, -14.403], [-8.006, -1.526, -13.057], [-3.932, -6.504, -13.177], [-8.082, -7.944, -12.732], [-6.486, -5.754, -12.859], [-9.659, -5.799, -12.804], [-6.127, -12.406, -12.604], [-9.732, -12.174, -12.598], [-5.732, -3.27, -12.723], [-1.97, -3.316, -12.805], [-10.707, -8.408, -12.399], [-5.487, -8.389, -12.401], [-7.671, -10.401, -12.171], [-3.993, -10.847, -12.148], [-3.88, -1.641, -12.139], [-3.953, -4.748, -11.2], [-7.992, -3.979, -11.096], [-0.976, -1.299, -10.577], [-10.212, -9.919, -10.138], [-10.201, -6.729, -10.105], [-6.188, -6.574, -10.138], [-5.511, -9.533, -9.765], [-3.895, -11.716, -9.612], [-2.949, -2.779, -10.006], [-7.77, -2.415, -8.722], [-4.024, -5.94, -8.692], [-8.023, -10.3, -8.746], [-8.2, -6.378, -8.464], [-5.127, -1.86, -8.78], [-8.32, -8.403, -7.137], [-8.179, -4.295, -7.196], [-4.306, -8.269, -7.586], [-4.056, -3.947, -7.296], [-4.184, 0.134, -7.394], [0.051, -0.26, -7.331], [-10.52, -8.34, -5.99], [-1.998, -4.134, -5.923], [-6.198, -8.306, -5.886], [-6.12, -4.17, -5.857], [-6.22, 0.03, -5.916], [-2.079, -0.024, -6.016], [-10.385, -10.385, -4.323], [-2.077, -6.231, -4.323], [-6.231, -10.385, -4.323], [-6.231, -6.231, -4.323], [-6.231, -2.077, -4.323], [-2.077, -2.077, -4.323], [-8.308, -10.385, -2.726], [-8.308, -6.231, -2.726], [-4.154, -10.385, -2.726], [-4.154, -6.231, -2.726], [-4.154, -2.077, -2.726], [-8.308, -2.077, -2.726], [-8.308, -8.308, -1.363], [-8.308, -4.154, -1.363], [-4.154, -8.308, -1.363], [-4.154, -4.154, -1.363], [-4.154, 0.0, -1.363], [0.0, 0.0, -1.363], [-10.385, -8.308, 0.0], [-2.077, -4.154, 0.0], [-6.231, -8.308, 0.0], [-6.231, -4.154, 0.0], [-6.231, 0.0, 0.0], [-2.077, 0.0, 0.0], [-10.385, -10.385, 1.597], [-2.077, -6.231, 1.597], [-6.231, -10.385, 1.597], [-6.231, -6.231, 1.597], [-6.231, -2.077, 1.597], [-2.077, -2.077, 1.597], [-8.308, -10.385, 3.195], [-8.308, -6.231, 3.195], [-4.154, -10.385, 3.195], [-4.154, -6.231, 3.195], [-4.154, -2.077, 3.195], [-8.308, -2.077, 3.195], [-8.308, -8.308, 4.557], [-8.308, -4.154, 4.557], [-4.154, -8.308, 4.557], [-4.154, -4.154, 4.557], [-4.154, 0.0, 4.557], [0.0, 0.0, 4.557], [-10.385, -8.318, 5.895], [-2.115, -4.082, 5.938], [-6.242, -8.315, 6.001], [-6.188, -4.041, 5.994], [-6.198, -0.108, 5.881], [-2.095, -0.02, 5.932], [-10.198, -10.464, 7.385], [-10.153, -6.21, 7.44], [-6.043, -6.171, 7.52], [-2.19, -2.024, 7.672], [-6.408, -10.435, 7.604], [-5.997, -2.002, 7.796], [-4.057, -10.737, 8.938], [-8.203, -2.276, 9.234], [-3.858, -0.713, 9.474], [-8.456, -10.19, 9.47], [-4.229, -6.569, 9.576], [-9.389, -4.702, 9.735], [-1.047, -0.07, 10.146], [-4.483, -3.249, 9.917], [-7.176, -5.854, 9.905], [-10.112, -7.327, 9.876], [-10.192, -12.027, 10.21], [-4.026, -8.895, 10.558], [-2.04, -2.393, 10.73], [-7.045, -3.713, 11.292], [-3.152, -4.983, 11.416], [-7.037, -11.284, 11.721], [-9.816, -9.232, 11.837], [-5.644, -6.632, 11.83], [-3.755, -11.209, 11.998], [-4.605, -1.645, 11.976], [-8.688, -6.516, 11.92], [-7.221, -1.267, 11.855], [-7.318, -8.628, 12.335], [-9.311, -4.141, 12.5], [-9.408, -11.565, 12.729], [-5.124, -4.187, 12.752], [-2.898, -7.132, 12.833], [-4.859, -9.107, 13.009], [-2.17, -0.923, 12.989], [-3.055, -3.131, 14.001], [-8.485, -2.277, 13.92], [-7.272, -5.089, 14.063], [-7.759, -10.144, 14.399], [-9.118, -7.896, 14.491], [-10.789, -10.419, 14.673], [-5.38, -11.398, 14.519], [-6.387, -7.632, 14.592], [-6.887, -0.317, 14.488], [-4.034, -0.356, 14.645], [-10.035, -5.432, 14.58], [-5.802, -2.739, 14.66], [-4.45, -5.705, 14.596], [-3.479, -8.183, 15.174], [-4.432, -1.751, 16.977], [-7.232, -1.768, 16.888], [-5.912, -4.376, 16.773], [-1.723, -1.614, 16.314], [-8.665, -4.041, 16.488], [-7.531, -6.61, 16.697], [-3.174, -4.226, 16.659], [-10.163, -6.765, 17.014], [-8.562, -9.201, 16.868], [-4.658, -6.886, 17.096], [-11.273, -9.2, 17.461], [-9.807, -11.812, 16.952], [-5.663, -9.421, 16.665], [-4.147, -11.688, 16.911], [-7.113, -11.668, 16.937], [-4.417, -0.267, 19.429], [-7.165, -0.202, 19.373], [-5.845, -2.743, 19.331], [-1.591, -0.292, 19.002], [-8.633, -2.702, 19.028], [-7.299, -5.214, 19.045], [-3.013, -2.688, 19.032], [-10.032, -5.22, 19.233], [-8.737, -7.712, 19.34], [-4.519, -5.178, 19.196], [-3.157, -7.622, 19.571], [-9.929, -10.284, 19.455], [-5.928, -7.764, 19.333], [-4.559, -10.216, 19.351], [-7.241, -10.115, 19.366], [-4.497, -1.762, 21.868], [-7.19, -1.715, 21.859], [-5.868, -4.113, 21.712], [-1.68, -1.759, 21.371], [-8.649, -4.209, 21.406], [-7.255, -6.803, 21.64], [-3.07, -4.218, 21.411], [-10.004, -6.702, 21.772], [-8.627, -9.211, 21.823], [-4.523, -6.778, 21.81], [-11.322, -9.289, 21.977], [-9.946, -11.733, 21.878], [-5.814, -9.205, 21.856], [-4.373, -11.673, 21.686], [-7.258, -11.668, 21.677]]}}], "notes_on_the_results": {"notes": ["in cells 1, 2, 3 and 4 the two interfaces together are rich in the semiconductor's anions, as the search could choose among a face's endings and add atoms; a real contact with fewer to draw on could have another barrier", "at electron barriers under 0.17 eV the Fermi level is inside r²SCAN's own conduction band, whose electrons may hold the barrier up", "in all of its cells the two crystals have mixed, so the interface isn't abrupt: the barrier there is that of the mixed layer found, and not of the contact's own crystal and face, and the interface energy includes the heat of that reaction, as far as this thin cell and short search let it go", "the search could add or remove atoms at the chemical potentials given, as if from a reservoir, and the interface energy includes what that gained; had the two crystals been their only source, with pure elements left over or the alloy's proportions shifted, the same cells would give −0.69 J/m², or less if those elements reacted in turn", "along (001) this ordered alloy is a stack of pure planes, and the search tried only three of each face's four endings, so which parent compound's layer meets the contact, and a surplus of up to a plane, may come from that limit or from only a slight preference", "the calculated gap is 0.2 to 0.4 eV narrower than the measured one"]}, "run_times": ["structure search with the learned potential PET-MAD, 6 runs (92 to 197 atoms): 618 to 989 s each on 16 vCPUs (AMD EPYC).", "r²SCAN relaxation in our DFT code, 2 runs (92 to 151 atoms): 221 to 396 s each on 16 vCPUs (AMD EPYC, Intel Xeon).", "r²SCAN single point in our DFT code (151 atoms): 1,069 s on 60 vCPUs (Intel Xeon).", "r²SCAN single point in our DFT code (92 atoms): 132 s on 16 vCPUs (AMD EPYC).", "r²SCAN relaxation in our DFT code, 2 runs (184 to 197 atoms): 436 to 651 s each on 60 vCPUs (AMD EPYC).", "r²SCAN single point in our DFT code, 2 runs (184 to 197 atoms): 144 to 239 s each on 60 vCPUs (AMD EPYC)."]}